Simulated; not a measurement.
{"formula": "GaAlCrF6", "space_group": "C2", "property": "magnetocrystalline anisotropy and orbital moments", "method": {"name": "r²SCAN with spin–orbit coupling, in the projected form, by second variation", "program": "dft", "known_error": "Our tests hardly cover such a crystal, and so don't give its error. r²SCAN has no unique form for spins that can tilt. On 60 random magnets with small cells, in the DFT code but with older PAW data and coarser k-meshes, the spin–orbit part in its multicollinear form, which we trust less, differed from the projected form's by a median of 21%, and had the other sign for 6. In the projected form, second variation came within 10% of self-consistent runs for 56 of the 58 of those that had both."}, "notes": ["These values belong to the calculated collinear order, which may well not be the real one, and another order would have others.", "The anisotropy field is 2K/M, the magnetic hardness is √(K/μ₀M²), and the bound on the energy product is for a coercivity as large as that field.", "None of the insulators with first-row d³ or high-spin d⁵ ions that we set against measurement had a measured anisotropy over 0.3 meV per magnetic atom. Where the calculated one was larger, PBE and r²SCAN have differed by as much as a factor of two or three.", "The anisotropy is for 0 K, and includes the dipolar energy. We haven't tested the orbital moments against measurements.", "The remaining notes are on the crystal's structure and ground state.", "In our tests on five chlorides and bromides, the gap in r²SCAN with a U was up to 1.5 eV too narrow. We have tested no fluoride, whose gap may be several eV too narrow.", "r²SCAN+U can choose the wrong magnetic order, or give one to a crystal that really has none."], "caution": "Some of these results are doubtful; see the notes after them.", "structure": {"cell": {"a": 5.582, "b": 8.828, "c": 5.471, "beta": 90.83}, "sites": [["Ga", "2a", 0, 0, 0], ["Al", "2b", 0, 0.3118, 0.5], ["Cr", "2b", 0, 0.6501, 0.5], ["F", "4c", 0.1147, 0.4693, 0.6887], ["F", "4c", 0.1252, 0.176, 0.7085], ["F", "4c", 0.215, 0.8043, 0.6592]], "relaxed_in": "r²SCAN+U (U = 1 eV on Cr)", "starting_structure": "a calculated one from the Alexandria database"}, "values": {"anisotropy_constant_MJ_per_m3": 0.53, "anisotropy_energy_meV_per_magnetic_atom": 0.44, "easy_axis": "[1 0 −1]", "direction_is_clear_of_the_known_error": null, "anisotropy_field_T": 3.8, "magnetic_hardness_parameter": 2.35, "bound_on_the_energy_product_kJ_per_m3": 24, "spin_magnetisation_T": 0.35, "orbital_moments_μB": {"spins along [1 0 −1]": {"Cr": -0.035}, "spins along [0.95 0 1]": {"Cr": -0.011}}}, "ground_state": {"method": "r²SCAN+U", "program": "dft", "energy_above_hull_meV_per_atom": 162, "magnetic_order": "ferromagnetic", "kind_of_order_is_decided_in_this_method": false}, "notes_on_the_results": {"notes": ["These values may be far off, even in sign, since it is an insulator whose Cr has 4 of one spin's d orbitals, and none of the other's, over 80% full.", "Spin–orbit coupling is added to the collinear state by second variation. In r²SCAN the spin moments within atomic spheres are Cr 3.13 μB. This calculation leaves out the U, so its moments and gap differ from the ground state's. Without spin–orbit coupling, and on a rough k-mesh, the gap is about 1.8 eV.", "The easiest direction comes out as [1 0 −1]. Spins along [0.95 0 1] cost 0.44 meV per magnetic atom more, and along b, the hardest, 0.44. The barrier between the first two is K = 0.53 MJ/m³.", "In meV per magnetic atom, the energy along [0.95 0 1] less that along [1 0 −1] is made of +0.44 from spin–orbit coupling in second variation and +0.00 from the dipolar fields between the atoms (without a sample's shape). Half the change in each element's spin–orbit energy is Ga +0.00, Al +0.00, Cr +0.46, F −0.01. That splits what two elements cause together equally between them, and would add up to the first part if second order were exact.", "Orbital moments are means over a site's atoms, projected on orthogonalised (Löwdin) atomic orbitals, in second variation, and positive where parallel to the atom's spin.", "The dipolar part is summed over the spin density of the run without spin–orbit coupling. It leaves out each atom's field on itself, taking an atom to be all the points that lie nearest to it. With touching spheres as the atoms, it would be +0.02 meV per magnetic atom, in place of +0.00.", "In its projected form, r²SCAN sees the spin density only along the direction that is being tested, so a tilt of the spins away from that direction has no exchange field.", "The finest k-mesh has 648 points, with a smearing of 0.05 eV. The directions are compared by their free energies at that smearing. The PAW data and the cutoff, of 627 eV, are the defaults of the DFT code.", "The remaining notes are on the crystal's structure and ground state.", "The magnetic order is undecided, since the lowest states are too close to rank with confidence.", "The gap depends on the order: in r²SCAN+U and on the same k-points, another state, with opposed spins and no net moment, has a gap that is 0.07 eV wider."]}, "run_times": {"this_property": ["r²SCAN single point (9 atoms, 81 k-points, spin-polarised): 32 s on 4 vCPUs (Intel Xeon).", "NumPy and SciPy, dipolar sum over the spin density: 8 s on 4 vCPUs (Intel Xeon).", "r²SCAN single point with force-theorem magnetic anisotropy, continued from the converged state (9 atoms, 81 k-points, 648-point k-mesh for the non-self-consistent bands, spin-polarised): 5.3 min on 4 vCPUs (Intel Xeon).", "Together these used 24 vCPU-minutes."]}}